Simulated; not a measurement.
{"formula": "LiErSn", "space_group": "P6_3mc", "property": "electric field gradients and quadrupole couplings", "method": {"name": "r²SCAN", "program": "our DFT code", "known_error": "In our tests on 74 crystals, 83 quadrupole couplings of various elements lay typically 10% from the measured ones, and within 25% four times in five, though small ones can be far off."}, "notes": ["The gradients are for atoms at rest. Vzz is the tensor's principal value of largest size. A coupling is the size of eQVzz/h, for the isotope's tabulated quadrupole moment Q (Stone, IAEA, INDC(NDS)-0833, 2021). A site's number counts its element's sites in the structure's order.", "Spin–orbit coupling is left out, which can move the gradients at and beside Sn. In our tests it moved some heavy elements' by next to nothing, and Bi's in Bi₂Se₃ by over half.", "In our tests on five metals of lanthanides with 4f in the core, each relaxed in both codes, our DFT code's and VASP's gradients at atoms other than the lanthanide and Pt differed by up to a quarter, and small ones and their asymmetries by more.", "Any hyperfine field from the 4f moments of Er is left out.", "The remaining notes are on the crystal's structure and ground state.", "Er is calculated as trivalent, with its 4f electrons held in the core, so their moment and levels are left out. Its PAW file is pslibrary's, regenerated with an added f projector that was set by agreement with VASP.", "The ground state's values with spin–orbit coupling are our DFT code's without it, plus the changes that VASP finds in r²SCAN, since our DFT code can't add it with our PAW files that hold 4f electrons in the core."], "caution": "Some of these results are doubtful; see the notes after them.", "values": {"sites": {"Li1": {"Vzz_1e21_V_per_m2": 0.07, "asymmetry": 0.0, "Vzz_axis": "along c (towards a neighbouring Sn)", "isotope": "7Li", "quadrupole_coupling_size_MHz": 0.068, "highest_NQR_line_MHz": 0.034}, "Li2": {"Vzz_1e21_V_per_m2": 0.1, "asymmetry": 0.01, "Vzz_axis": "along c", "isotope": "7Li", "quadrupole_coupling_size_MHz": 0.093, "highest_NQR_line_MHz": 0.046}, "Er1": {"Vzz_1e21_V_per_m2": null}, "Er2": {"Vzz_1e21_V_per_m2": null}, "Sn1": {"Vzz_1e21_V_per_m2": 3.36, "asymmetry": 0.0}, "Sn2": {"Vzz_1e21_V_per_m2": 5.65, "asymmetry": 0.23}}}, "structure": {"cell": {"a": 9.275, "c": 7.241}, "sites": [["Li", "2b", "1/3", "2/3", 0], ["Li", "6c", 0.1668, 0.8332, 0.3854], ["Er", "2a", 0, 0, 0.1755], ["Er", "6c", 0.4886, 0.5114, 0.6815], ["Sn", "2b", "1/3", "2/3", 0.417], ["Sn", "6c", 0.1667, 0.8333, 0.9445]], "relaxed_in": "r²SCAN", "starting_structure": "a calculated one from the Materials Project"}, "ground_state": {"method": "r²SCAN", "program": "our DFT code", "energy_above_hull_meV_per_atom": 0, "magnetic_order_without_4f_moments": "none"}, "notes_on_the_results": {"notes": ["In 10²¹ V/m², Vzz comes out as −9.46 (asymmetry 0.00) at Er1 and −9.2 (asymmetry 0.04) at Er2. That isn't given as a value, since the 4f electrons are frozen as a round shell, which leaves out their own gradient.", "At Sn1 and Sn2, a coarser mesh of k-points may change the gradient by up to a quarter, or by 0.04 × 10²¹ V/m² where it is small."]}, "run_times": {"this_property": ["Our DFT code, r²SCAN single point with electric field gradients, 2 runs (24 atoms): 24 s (189 k-points) and 32 s (441 k-points) on 16 vCPUs (AMD EPYC)."]}}